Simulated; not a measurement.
{"formula": "Zn4P6N12S", "space_group": "I-43m", "property": "lattice thermal conductivity", "of": {"temperature_K": 600}, "method": {"name": "the phonons' Boltzmann equation with three-phonon, four-phonon and isotope scattering, and wave-like tunnelling between branches, on forces from r²SCAN", "program": "The DFT code, phono3py 4.13 and FourPhonon 1.3, with our own scripts for the force constants and the isotopes' scattering", "known_error": "In our test of r²SCAN near 300 K on 44 crystals that are bonded in three dimensions, it lay typically 13% above single crystals' measured values and 50% above polycrystals', and one in ten was off by a factor of 2. Our tests used an earlier version of our scripts."}, "notes": ["The crystal is taken as perfectly ordered, and any mixing of its elements on one kind of site, as in a solid solution, would usually lower the conductivity, and greatly if their masses differ widely.", "The conductivity is a mean over directions, for the perfect lattice as it is at 0 K, whether or not that survives to this temperature.", "The force constants were fitted to the forces in 48 randomly displaced supercells, with Born charges found by perturbation theory with r²SCAN.", "The strongest bonds set the cubic forces' share, which says little of a loosely held atom.", "The carriers' medians are weighted by the heat that each mode carries, and that of the free path needn't be the product of the other two. These medians follow whichever modes still carry the heat, so more scattering can raise them.", "Branches are counted from the lowest at each wavevector.", "The phonons' mesh has 343 wavevectors, and a listed mode's share of the heat is that of all its equivalent wavevectors together. The modes nearest Γ also stand for the longer waves that the mesh misses, so their shares, and those of the lowest frequencies, depend on the mesh.", "Tunnelling between branches is in the conductivity, and is left out of the shares of the heat and of the medians.", "The grains' walls are taken to scatter every phonon.", "Wavevectors q are in the reciprocal axes of the conventional cell.", "The remaining notes are on the crystal's structure and ground state.", "The gap in r²SCAN is typically 20 to 30% too narrow, by our tests."], "structure": {"cell": {"a": 8.176}, "sites": [["Zn", "8c", 0.1658, 0.1658, 0.1658], ["P", "12d", 0.25, 0.5, 0], ["N", "24g", 0.1401, 0.1401, 0.41], ["S", "2a", 0, 0, 0]], "relaxed_in": "r²SCAN", "starting_structure": "a calculated one from the Materials Project"}, "values": {"conductivity_W_per_m_K": 13, "isotopically_pure_conductivity_W_per_m_K": 13, "conductivity_in_100_nm_grains_W_per_m_K": 5.6, "frequency_below_which_heat_is_carried_in_100_nm_grains_cm-1": {"50%": 87, "90%": 476}, "percent_of_heat_by_the_lowest_three_branches_in_100_nm_grains": 67, "lattice_thermal_diffusivity_mm2_per_s": 4.6, "isochoric_heat_capacity_MJ_per_m3_K": 2.93, "heat_carriers": {"median_free_path_nm": null, "median_speed_km_per_s": 4.1, "median_lifetime_ps": null, "percent_of_heat_capacity_that_carries_half_the_heat": null}, "frequency_below_which_heat_is_carried_cm-1": {"50%": 65, "90%": 212}, "percent_of_heat_by_frequency_cm-1": {"0 to 50": 32, "50 to 100": 50, "100 to 150": 7, "150 to 200": 1, "200 to 250": 1, "250 to 300": 1, "300 to 350": 1, "350 to 400": 1, "400 to 450": 1, "over 450": 5}, "percent_of_heat_by_branch": {"1": 39, "2": 28, "3": 20, "4": 1, "5": 0, "6": 1, "7 to 69": 11}, "modes_that_carry_the_most_heat": [{"branch": 1, "at": "q = (1/7, 1/7, 0)", "equivalent_wavevectors": 12, "frequency_cm-1": 34, "speed_km_per_s": 4.1, "lifetime_ps": null, "percent_of_heat": null}, {"branch": 3, "at": "q = (1/7, 1/7, 0)", "equivalent_wavevectors": 12, "frequency_cm-1": 70, "speed_km_per_s": 8.2, "lifetime_ps": null, "percent_of_heat": null}, {"branch": 2, "at": "q = (1/7, 1/7, 0)", "equivalent_wavevectors": 12, "frequency_cm-1": 42, "speed_km_per_s": 4.9, "lifetime_ps": null, "percent_of_heat": null}, {"branch": 1, "at": "q = (2/7, 1/7, 1/7)", "equivalent_wavevectors": 24, "frequency_cm-1": 62, "speed_km_per_s": 4.0, "lifetime_ps": null, "percent_of_heat": null}, {"branch": 2, "at": "q = (2/7, 1/7, 1/7)", "equivalent_wavevectors": 24, "frequency_cm-1": 66, "speed_km_per_s": 4.2, "lifetime_ps": null, "percent_of_heat": null}, {"branch": 3, "at": "q = (2/7, 1/7, 1/7)", "equivalent_wavevectors": 24, "frequency_cm-1": 116, "speed_km_per_s": 6.6, "lifetime_ps": null, "percent_of_heat": null}, {"branch": 1, "at": "q = (3/7, 2/7, 1/7)", "equivalent_wavevectors": 48, "frequency_cm-1": 87, "speed_km_per_s": 3.2, "lifetime_ps": null, "percent_of_heat": null}, {"branch": 1, "at": "q = (2/7, 2/7, 0)", "equivalent_wavevectors": 12, "frequency_cm-1": 66, "speed_km_per_s": 3.7, "lifetime_ps": null, "percent_of_heat": null}], "heat_capacity_weighted_anharmonic_linewidth_percent_of_frequency": 1.6, "cubic_forces_at_classical_thermal_displacements_percent_of_harmonic": 16, "four_phonon_percent_of_heat_carrying_phonons_scattering": 8, "tunnelling_percent_of_conductivity": 4}, "ground_state": {"method": "r²SCAN", "program": "dft", "energy_above_hull_meV_per_atom": 0, "magnetic_order": "none"}, "notes_on_the_results": {"notes": ["The isotopes' scattering is by Tamura's formula, with each atom's density of modes from our own sum over 14,492 wavevectors, in place of phono3py's widths. The Boltzmann equation's time includes two further solutions that were made as checks.", "The conductivity may not be converged, since in the relaxation-time approximation it changes by 12% between a coarser mesh of phonons and this one.", "In a piezoelectric crystal single modes' lifetimes are sensitive to the dynamical quadrupoles, which are left out. So the listed modes have no lifetimes or shares of the heat, and only the speed is given for the carriers.", "The conductivity would be 8% higher without four-phonon scattering, and unchanged in the relaxation-time approximation.", "Our own correction for the longest sound waves, which phono3py's mesh samples poorly, gives 22% of the conductivity.", "Tunnelling isn't calculated again for the mean values without four-phonon scattering, with one isotope of each element and in grains, but is held at 0.53 W/(m K).", "By the fitted force constants, the lowest optical mode at Γ is 138 cm⁻¹, with 84% of its kinetic energy on Zn; and the lowest mode of the waves that double the cell, at N, is 101 cm⁻¹, moving the atoms mostly across the wavevector, with 51% of its kinetic energy on Zn, 27% on P and 23% on N.", "A separate calculation of its harmonic spectrum, by frozen waves, found no imaginary mode at its own wavevectors."]}, "run_times": {"this_property": ["Drawing of randomly displaced supercells: 2 s on 4 vCPUs (AMD EPYC).", "r²SCAN single point, 44 runs: from 10 s (69 atoms, 2×2×2 k-mesh) to 28 s (115 atoms, 9 k-points) on 16 vCPUs (AMD EPYC), summing to 11 min.", "r²SCAN single point, 8 runs: from 15 s to 22 s (both of those: 69 atoms, 4 k-points) on 4 vCPUs (AMD EPYC), summing to 2.6 min.", "r²SCAN DFPT permittivity and Born charges with their ground state (23 atoms, 32 k-points, further k-points of its own for the field's response): 13 s on 16 vCPUs (AMD EPYC).", "phono3py and FourPhonon, phonon Boltzmann transport with three-phonon scattering and randomly sampled four-phonon processes, after a fit of force constants to given forces (23 atoms, 343 three-phonon q-points): 3.2 min on 16 vCPUs (AMD EPYC).", "Together these used 4.0 vCPU-hours."]}}